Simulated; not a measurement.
{"property": "migration barrier of a dopant or an impurity", "host": "Y2O3", "host_structure": "bixbyite", "guest": "Si", "defect": "interstitial Si", "charge": 0, "unpaired_electrons": 0, "choice_of_charge": "A rough first look in r²SCAN tried the charges +4, +2 and 0. This one was taken as the lowest of those over part of the gap. It needn't be the stable one at a given Fermi level.", "definition": "The highest point of the lowest path that was found on which the guest can travel without end in at least one direction, counted from the defect's lowest form (a form is a relaxed local minimum), at a fixed charge and spin. As for diffusion in equilibrium, the path needn't pass through that form, though a guest that starts there has to get out of it first. The guest may take a host atom's site while that atom stays beside it (within 3.3 Å for the lowest form, unless the path has a lower one, and about 4.7 Å on the way, or 0.3 Å more in the larger cell). It leaves out the energy to form the defect, and any trapping at others.", "method": "Plane-wave PAW DFT in our DFT code, on the host's r²SCAN lattice, with the supercell fixed and all atoms free. Forms were relaxed from many starts and joined by climbing-image elastic bands, in r²SCAN at 420 eV, in 80 sites with one mean-value k-point. The search then went on from its low forms and hops in 320 sites with the Γ point. In all it took 118 relaxations and 76 bands in r²SCAN. r²SCAN's barrier is from single points on the deciding structures, at 520 eV with one mean-value k-point. HSE06's adds to each of those the change from r²SCAN to HSE06 in the 80-site cell, where both relaxed the forms and the bands. HSE06 had no search of its own. The barrier has no spin polarisation. Single points at 420 eV, with the searches' k-points, then tested the lowest form and the highest saddle against r²SCAN's triplet and, if that lay under 2.5 eV above, against a start with opposite spins. Warnings about magnetism can come from those. There is no zero-point, thermal, spin–orbit or added dispersion term.", "known_errors": "Against measured barriers of interstitials, r²SCAN missed 13 in covalent semiconductors, mostly silicon, by 0.11 eV on average (at worst 0.75 too low); 5 of H, Li and He in TiO₂, SnO₂ and In₂O₃ by 0.42 eV on average (at worst 1.15 too low); and 10 loosely measured ones, most in nitrides, by 0.43 eV on average (at worst 1.15 too low). HSE06 did about as well. None was of a halogen or in HfO₂, ZrO₂ or Al₂O₃, and a measured barrier can include trapping or be along a harder direction. The search can miss a lower form or path. A second one, with other random starts and twice the effort, moved 3 of 97 barriers by over 0.1 eV. VASP, on the same structures, came within 0.02 eV of 18 r²SCAN barriers of closed-shell defects in hosts with a gap, on average, and 0.11 at worst.", "migration_barrier_eV": {"r2SCAN": 1.48, "HSE06": 1.56}, "r2SCAN_barrier_is_for_travel": "in all three dimensions", "directions": {"about": "These are r²SCAN's as relaxed, and those by extent count from form A. Directions and planes are in the conventional cell, and stand for their equivalents, which together may span more dimensions than one path does. All but the lowest had a lighter search, and so are upper bounds.", "r2SCAN_barriers_by_extent_of_travel_eV": {"in all three dimensions": 1.47}}, "path": {"about": "Structures and energies here are r²SCAN's as relaxed, before the final single points, and energies count from form A. A letter stands for all of a form's copies by symmetry, and a hop may be taken either way. Up to five of the lowest forms are listed, with those on the path. Other atoms than those named may lie well off their sites.", "forms": {"A": {"r2SCAN_energy_eV": 0.0, "is": "Si between the sites. Nearest to the guest are 2 O at 1.72 to 1.74 Å."}, "B": {"r2SCAN_energy_eV": 0.89, "is": "Si between the sites. Nearest to the guest are 2 O at 1.80 to 1.81 Å."}, "C": {"r2SCAN_energy_eV": 1.03, "is": "Si between the sites. Nearest to the guest are 2 O at 1.76 to 1.80 Å."}, "D": {"r2SCAN_energy_eV": 1.47, "is": "Si between the sites. Nearest to the guest are 2 O at 1.80 to 1.82 Å."}}, "hops": [{"hop": 1, "between": ["A", "C"], "largest_moves": "Si by 2.3 Å", "r2SCAN_energies_along_it_eV": [0.0, 0.19, 0.92, 1.46, 1.22, 1.03, 1.03]}, {"hop": 2, "between": ["C", "C"], "largest_moves": "Si by 1.3 Å", "r2SCAN_energies_along_it_eV": [1.03, 1.47, 1.35, 1.13, 1.03], "is_the_highest": true}, {"hop": 3, "between": ["A", "A"], "largest_moves": "O by 0.9 Å, O by 0.9 Å and Si by 0.5 Å", "r2SCAN_energies_along_it_eV": [0.0, 0.11, 0.3, 0.11, 0.0]}], "a_sequence_of_hops_that_repeats": [1, 2, 2, 1, 3], "at_the_highest_saddle": "Nearest to the guest are 2 O at 1.80 to 1.95 Å."}, "r2SCAN_as_relaxed_by_sites_in_the_supercell_eV": {"80": 1.54, "320": 1.47, "80, for the larger cell's form and saddle": 1.45}, "structures": {"about": "The cells are the host's r²SCAN ones. The atoms are those within 4.5 Å of the guest, in Å from it, as r²SCAN relaxed them. The saddle needn't lie beside the lowest form.", "space_group": "Ia-3 (206)", "conventional_cell_ang": [[10.609, 0.0, 0.0], [0.0, 10.609, 0.0], [0.0, 0.0, 10.609]], "supercell_ang": [[-10.609, 10.609, 10.609], [10.609, -10.609, 10.609], [10.609, 10.609, -10.609]], "lowest_form": ["Si 0.00 0.00 0.00", "O 0.26 0.82 -1.49", "O -1.41 0.74 0.71", "Y -0.23 2.61 -0.09", "Y 2.55 -1.02 -0.30", "Y -0.08 -0.96 2.60", "O 1.47 -2.14 1.27", "Y -0.31 -0.95 -2.80", "Y -2.92 -0.92 0.16", "Y -0.22 -3.12 -0.11", "O -1.90 -2.03 -1.49", "O 1.19 -2.35 -1.75", "O -1.60 -2.33 1.53", "O 1.16 3.15 1.58", "O 1.17 0.61 3.63", "O 3.68 0.14 1.19", "Y 2.02 1.82 -2.77", "O -1.66 3.12 -1.77", "O 3.56 0.59 -1.67", "O 1.29 3.54 -1.41", "Y -2.55 1.84 2.51", "Y 2.69 1.75 2.46", "O -1.77 3.56 1.21", "O -1.69 0.18 3.81", "O -1.65 0.61 -3.84", "O -4.06 0.19 -1.40", "O 1.24 0.17 -4.12", "O -4.15 0.63 1.49"], "highest_saddle": ["Si 0.00 0.00 0.00", "O 0.98 -0.66 -1.36", "O 1.27 -0.79 1.24", "O -1.87 -0.20 -1.43", "Y 0.23 -2.52 -0.07", "Y 2.77 0.55 0.13", "Y -0.44 0.90 -2.68", "Y -2.64 1.20 0.07", "Y 0.35 0.87 2.76", "O -1.26 2.08 1.80", "O 1.78 2.11 1.37", "O -1.26 2.61 -1.25", "Y 0.05 3.37 0.39", "O -1.15 -3.11 1.43", "O -3.69 -0.45 1.20", "O -1.20 -3.42 -1.48", "O -1.24 -0.36 3.77", "O 1.83 -3.44 -1.25", "Y -2.58 -1.81 2.65", "Y -2.59 -1.85 -2.61", "Y 2.62 -1.89 -2.62", "O -1.13 -0.80 -4.04", "Y 2.71 -1.85 2.75", "O 1.29 1.95 -3.63", "O 4.08 -0.79 -1.22", "O 3.72 2.09 -1.12", "O 4.07 -0.36 1.68"]}, "warnings_in_any_run_including_those_set_aside": {"cutoff_below_recommended": "The cutoff of 420 eV is below the recommended 500 eV.", "changed_orbitals": "An atom's p, d or f electrons moved to other orbitals or atoms between two SCF runs.", "neb_electronic_states": "The barrier may be based on energies from two different electronic states.", "neb_end_point": "The last end point is at least 1.013 eV higher than another geometry on the same side of the energy maximum, so the barrier from this end point is underestimated.", "lost_moment": "An atom or the cell lost its initial magnetic moment."}, "run_times": ["a first look at one charge, with several r²SCAN relaxations side by side, in our DFT code (81 atoms): 319 s on 16 vCPUs (AMD EPYC).", "a stretch of the search, which is many r²SCAN relaxations and elastic bands, in our DFT code, 3 runs (81 to 321 atoms): 1,512 to 6,278 s each on 16 vCPUs (AMD EPYC).", "r²SCAN single point, in our DFT code, 2 runs (81 atoms): 17 to 22 s each on 16 vCPUs (AMD EPYC).", "r²SCAN single point, at the higher cutoff and on the finer mesh, in our DFT code, 4 runs (321 atoms): 125 to 201 s each on 16 vCPUs (AMD EPYC).", "relaxations in r²SCAN and then in HSE06, in our DFT code (81 atoms): 89 s on 16 vCPUs (AMD EPYC).", "elastic bands in r²SCAN and then in HSE06, with their ends' relaxations, in our DFT code, 3 runs (81 atoms): 388 to 632 s each on 16 vCPUs (AMD EPYC).", "HSE06 single point, in our DFT code (81 atoms): 79 s on 16 vCPUs (AMD EPYC).", "r²SCAN single points that test a closed shell against spin-polarised states, in our DFT code (321 atoms): 637 s on 16 vCPUs (AMD EPYC).", "r²SCAN and HSE06 single points that test a closed shell against spin-polarised states, in our DFT code, 2 runs (81 atoms): 375 to 407 s each on 16 vCPUs (AMD EPYC)."]}